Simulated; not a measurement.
{"material": "amorphous Hf₈₈Zr₁₂ oxide", "family": "amorphous high-κ oxides", "design": {"base": "Hf", "second": "Zr", "second_percent": 12, "third": null, "third_percent": 0, "fourth": null, "fourth_percent": 0, "nitrogen": 0}, "nominal_atomic_percent": {"Hf": 29.33, "O": 66.67, "Zr": 4.0}, "method": "The learned potential PET-MAD-S 1.6 cooled 6 melts of about 99 atoms (starting temperature 4300 to 4500 K) at 95 to 290 K/ps, with its pressure corrected to DFT's, to 45% of their starting temperature, and then to 300 K in a few ps. r²SCAN+rVV10 then relaxed each glass's atoms and volume at 0 K. Springs kept the hot anions from pairing. So fast a quench leaves more disorder than a real glass has, and the composition may really crystallise or unmix. VASP then calculated the cells in r²SCAN+rVV10 at one k-point, without spin. A cell counts as relaxed if no force is over 0.15 eV/Å. A learned potential proposes how the ions follow a strain or a field, and directions in which it slides are pinned. That can leave one cell's modulus a fifth too high. The moduli are Voigt's averages, an upper bound. Neighbours are counted within 1.32 times the cation's usual distance to its three nearest anions, and their means are over the cations. The mean bond length averages each kind of bond's median. The formation energy is from the elements' crystals and molecules, whose runs had their own cutoff and k-meshes, with no correction. The electrons' responses are plain r²SCAN's. The spectrum is of independent electrons on a finer mesh, with the empty bands raised by HSE06's shift. Tauc's line is fitted where α is 30,000 to 200,000 per cm, and no gap is given where it ends well below the cells' lowest transitions. The index is at 633 nm, from ε∞ in a finite field, with that spectrum's dispersion.", "check_against_measurements": {"summary": "Against measurements on dense films and bulk glasses of oxides and oxynitrides, this method's mean error, and its root-mean-square error in a change, were: density 1% low and 5% (45 cases); Young's modulus 18% low and 21% (29 cases); index 1% high and 3% (34 cases); dielectric constant κ 3% low and 37% (76 cases); Tauc gap 13% low and 23% (31 cases, and 1 with no value). Over amorphous materials of all sorts, they were 1% high and 2% for 50 bond lengths, and 1% high and 13% for 53 coordination numbers. No formation energy or thermal conductivity was compared.", "properties": {"density": {"bar": "met", "least_change_taken_as_resolved": "12%"}, "Young's modulus": {"bar": "missed, with an error in a change of 21% (23% among films), against a bar of 11% and 64% for predicting no change", "least_change_taken_as_resolved": "26%"}, "refractive index": {"bar": "missed, with an error in a change of 4.1% among films, against a bar of 3.5% and 19% for predicting no change", "least_change_taken_as_resolved": "7%"}, "dielectric constant κ": {"bar": "missed, with an error in a change of 37% (45% among films), against a bar of 15% and 90% for predicting no change", "least_change_taken_as_resolved": "57%"}, "Tauc gap": {"bar": "missed, with an error in a change of 23%, against a bar of 9% and 39% for predicting no change", "least_change_taken_as_resolved": "26%"}, "mean bond length": {"bar": "missed, with an error in a change of 2.7% among films, against a bar of 2% and 22% for predicting no change", "least_change_taken_as_resolved": "4%"}, "mean coordination number": {"bar": "missed, with an error in a change of 13% (15% among films), against a bar of 10% and 69% for predicting no change", "least_change_taken_as_resolved": "17%"}}}, "density_g_per_cm3": {"mean": 9.065, "standard_error": 0.108, "cells": 6}, "youngs_modulus_gpa": {"mean": 150.869, "standard_error": 9.636, "cells": 6}, "refractive_index": {"mean": 2.121, "standard_error": 0.017, "cells": 4}, "static_dielectric_constant": {"mean": 20.335, "standard_error": 1.134, "cells": 4}, "tauc_gap_ev": {"mean": 5.306, "standard_error": 0.085, "cells": 4}, "mean_coordination": {"mean": 6.455, "standard_error": 0.079, "cells": 6}, "mean_bond_length_angstrom": {"mean": 2.112, "standard_error": 0.003, "cells": 6}, "formation_energy_ev_per_atom": {"mean": -3.721, "standard_error": 0.006, "cells": 6}, "reuss_lower_bound_on_youngs_modulus_gpa": 131.852, "neighbours": {"Hf": {"O": {"number": 6.443, "median_distance_angstrom": 2.108}}, "O": {"Hf": {"number": 2.831, "median_distance_angstrom": 2.108}, "Zr": {"number": 0.396, "median_distance_angstrom": 2.136}}, "Zr": {"O": {"number": 6.542, "median_distance_angstrom": 2.136}}}, "spectrum": {"note": "Near and below the gap it includes the defect states that so fast a quench leaves.", "photon_energy_ev": [4.3, 4.8, 5.3, 5.8, 6.3, 6.8, 7.3, 7.8, 8.3], "epsilon_2": [0.0, 0.0, 0.032, 0.335, 1.212, 2.647, 4.172, 5.112, 5.519]}, "notes_on_the_results": {"remarks": ["2 of the 6 melts showed Bragg peaks at first, and ended amorphous only when cooled again, faster.", "HSE06's highest filled and lowest empty levels at Γ, which may be a defect's, lie 5.31, 5.40, 5.14, 5.30 eV apart in the cells. It puts the six levels on each side of the gap 1.12 eV further apart, on average, than r²SCAN does.", "Tauc's line is fitted to the cells' mean r²SCAN spectrum of independent electrons, raised by that much, where α is 30,000 to 200,000 cm⁻¹. α first reaches 10,000 cm⁻¹ at 5.45 eV and 100,000 cm⁻¹ at 6.15 eV.", "The cells' own indices are 2.075, 2.123, 2.131, 2.154, and those cells' mean density is 9.115 g/cm³."]}, "run_times": ["melt and quench on the learned potential PET-MAD-S 1.6 (with VASP's single points, to correct its pressure), 6 runs (99 atoms): 6,258 to 8,771 s each on 4 vCPUs (AMD EPYC, Intel Xeon).", "r²SCAN+rVV10 relaxation in VASP, 6 runs (99 atoms): 244 to 940 s each on 16 vCPUs (AMD EPYC, Intel Xeon).", "r²SCAN response to a field in VASP, 4 runs (99 atoms): 921 to 1,448 s each on 16 vCPUs (AMD EPYC, Intel Xeon).", "r²SCAN+rVV10 force constants in VASP, 4 runs (99 atoms): 488 to 1,059 s each on 16 vCPUs (AMD EPYC, Intel Xeon).", "r²SCAN+rVV10 elastic constants in VASP, 6 runs (99 atoms): 824 to 1,173 s each on 16 vCPUs (AMD EPYC, Intel Xeon).", "HSE06 levels in VASP, 4 runs (99 atoms): 226 to 416 s each on 16 vCPUs (AMD EPYC, Intel Xeon).", "r²SCAN optical spectrum in VASP, 4 runs (99 atoms): 561 to 860 s each on 16 vCPUs (AMD EPYC, Intel Xeon)."]}